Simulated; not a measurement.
{"material": "amorphous Zn₅₅Si₂₆Sn₁₉ oxide", "family": "amorphous oxide semiconductors", "design": {"base": "Zn", "second": "Sn", "second_percent": 19, "third": "Si", "third_percent": 26, "fourth": null, "fourth_percent": 0}, "nominal_atomic_percent": {"O": 59.18, "Si": 10.61, "Sn": 7.76, "Zn": 22.45}, "method": "One cell of this glass, which learned potentials quenched from the melt and DFT then relaxed. One cell's values scatter about the glass's. Springs kept the hot anions from pairing. So fast a quench leaves more disorder than a real glass has, and the composition may really crystallise or unmix. VASP then calculated the cells in r²SCAN+rVV10 at one k-point, without spin. A cell counts as relaxed if no force is over 0.15 eV/Å. A learned potential proposes how the ions follow a strain or a field, and directions in which it slides are pinned. That can leave one cell's modulus a fifth too high. The moduli are Voigt's averages, an upper bound. Neighbours are counted within 1.32 times the cation's usual distance to its three nearest anions, and their means are over the cations. The mean bond length averages each kind of bond's median. The formation energy is from the elements' crystals and molecules, whose runs had their own cutoff and k-meshes, with no correction. The electrons' responses are plain r²SCAN's. ε∞ is from our DFT code, by perturbation theory on a 3×3×3 mesh, with the cells as VASP had relaxed them. The ions' part of κ is VASP's, with Born charges from a finite field at one k-point. The spectrum is VASP's, of independent electrons on a 3×3×3 mesh, with the empty bands raised by HSE06's shift. Tauc's line is fitted where α is 30,000 to 200,000 per cm, and no gap is given where it ends well below the cells' lowest transitions. The index is at 633 nm, from our DFT code's ε∞, with that spectrum's dispersion.", "check_against_measurements": {"summary": "Against measurements on dense films and bulk glasses of oxides and oxynitrides, this method's mean error, and its root-mean-square error in a change, were: density 1% low and 5% (45 cases); Young's modulus 18% low and 21% (29 cases); index 1% high and 3% (34 cases); dielectric constant κ 3% low and 37% (76 cases); Tauc gap 13% low and 23% (31 cases, and 1 with no value). Over amorphous materials of all sorts, they were 1% high and 2% for 50 bond lengths, and 1% high and 13% for 53 coordination numbers. No formation energy or thermal conductivity was compared. Those cases had ε∞ from VASP's finite field at one k-point, so the index and κ with our DFT code's ε∞ haven't been compared with measurements.", "properties": {"density": {"bar": "met", "least_change_taken_as_resolved": "12%"}, "Young's modulus": {"bar": "missed, with an error in a change of 21% (23% among films), against a bar of 11% and 64% for predicting no change", "least_change_taken_as_resolved": "26%"}, "refractive index": {"bar": "missed, with an error in a change of 4.1% among films, against a bar of 3.5% and 19% for predicting no change", "least_change_taken_as_resolved": "7%"}, "dielectric constant κ": {"bar": "missed, with an error in a change of 37% (45% among films), against a bar of 15% and 90% for predicting no change", "least_change_taken_as_resolved": "57%"}, "mean bond length": {"bar": "missed, with an error in a change of 2.7% among films, against a bar of 2% and 22% for predicting no change", "least_change_taken_as_resolved": "4%"}, "mean coordination number": {"bar": "missed, with an error in a change of 13% (15% among films), against a bar of 10% and 69% for predicting no change", "least_change_taken_as_resolved": "17%"}}}, "atoms_in_the_cell": {"O": 61, "Si": 11, "Sn": 8, "Zn": 23}, "density_g_per_cm3": 4.964, "youngs_modulus_gpa": 98.633, "mean_coordination": 4.548, "mean_bond_length_angstrom": 1.932, "formation_energy_ev_per_atom": -2.059, "static_dielectric_constant": 11.043, "refractive_index": 1.89, "bulk_modulus_gpa": 86.031, "shear_modulus_gpa": 37.677, "electronic_dielectric_constant": 3.468, "hse06_gap_between_levels_at_gamma_ev": 3.241, "failures": [], "structure_from_the_learned_potential": {"cubic_cell_side_angstrom": 10.834, "positions_angstrom": {"O": [[10.249, 5.836, 0.758], [3.822, 8.954, 3.634], [5.62, 4.957, 5.534], [0.692, 9.898, 3.577], [7.982, 7.673, 1.745], [8.974, 8.766, 9.391], [2.259, 1.556, 7.776], [7.837, 5.664, 3.896], [9.789, 7.628, 3.7], [4.553, 10.732, 0.703], [10.242, 7.708, 6.66], [4.683, 4.353, 3.133], [3.968, 2.872, 5.253], [9.906, 4.453, 3.387], [8.412, 0.677, 9.049], [1.333, 0.182, 1.346], [9.87, 1.286, 5.885], [1.187, 10.278, 6.016], [6.993, 1.227, 1.483], [4.333, 0.356, 5.716], [9.691, 10.032, 1.579], [5.218, 7.322, 2.172], [7.005, 6.538, 7.281], [0.975, 2.946, 5.257], [3.016, 5.263, 5.024], [10.497, 1.585, 3.047], [0.013, 10.681, 9.049], [6.139, 9.728, 7.925], [4.174, 8.387, 6.501], [1.846, 7.824, 5.113], [7.251, 0.558, 5.903], [5.197, 1.495, 3.412], [4.459, 2.918, 0.944], [4.268, 5.954, 7.768], [0.252, 5.274, 5.972], [1.598, 6.582, 7.824], [0.24, 3.155, 8.585], [2.571, 0.984, 3.908], [6.793, 9.841, 0.087], [5.989, 2.68, 7.198], [1.375, 6.139, 2.947], [1.803, 3.54, 2.438], [9.907, 2.302, 0.588], [6.326, 8.305, 4.564], [5.782, 4.346, 9.55], [2.967, 9.933, 9.254], [1.164, 8.414, 1.509], [6.225, 9.811, 2.655], [7.489, 3.023, 3.686], [8.375, 3.815, 9.63], [9.07, 9.928, 7.13], [8.646, 3.792, 5.797], [1.827, 2.02, 10.452], [9.11, 9.931, 4.64], [2.768, 5.717, 0.296], [7.086, 4.276, 1.134], [5.07, 7.913, 9.845], [5.027, 1.094, 9.075], [3.03, 3.688, 8.894], [9.927, 5.892, 8.367], [7.487, 6.227, 10.254]], "Si": [[0.44, 9.781, 1.953], [5.322, 8.513, 3.211], [1.794, 2.638, 8.906], [8.5, 4.199, 4.248], [4.011, 1.409, 4.465], [6.078, 10.696, 1.277], [0.099, 6.351, 7.195], [4.379, 4.373, 4.718], [9.37, 10.196, 8.698], [8.792, 0.076, 5.897], [7.16, 4.622, 10.368]], "Sn": [[10.822, 8.682, 5.072], [0.826, 2.152, 1.451], [1.091, 4.596, 4.136], [0.712, 1.026, 4.677], [5.991, 2.948, 2.215], [3.017, 6.778, 6.44], [4.967, 9.9, 9.574], [9.226, 6.237, 2.408]], "Zn": [[8.551, 8.941, 0.385], [2.381, 7.769, 3.114], [8.106, 8.818, 3.396], [6.758, 1.005, 8.104], [3.37, 4.412, 1.531], [2.617, 0.126, 10.793], [5.524, 7.605, 7.978], [1.216, 6.504, 0.967], [5.895, 4.686, 7.567], [8.334, 7.088, 8.571], [1.59, 10.526, 7.991], [10.417, 3.361, 6.634], [8.949, 1.117, 1.832], [3.018, 9.631, 5.359], [3.307, 5.62, 9.37], [6.154, 7.272, 0.511], [6.986, 2.511, 5.595], [6.829, 6.537, 5.358], [4.173, 1.788, 7.313], [9.928, 4.9, 9.974], [5.791, 9.785, 6.028], [9.512, 2.156, 9.561], [4.62, 2.805, 9.91]]}}, "structure_relaxed_by_dft": {"cubic_cell_side_angstrom": 10.774, "positions_angstrom": {"O": [[10.214, 5.731, 0.721], [3.801, 8.951, 3.61], [5.661, 4.879, 5.493], [0.677, 9.845, 3.556], [7.907, 7.611, 1.704], [8.976, 8.695, 9.354], [2.21, 1.566, 7.732], [7.781, 5.601, 3.824], [9.757, 7.555, 3.619], [4.478, 10.652, 0.72], [10.147, 7.661, 6.632], [4.69, 4.34, 3.11], [3.956, 2.847, 5.215], [9.885, 4.422, 3.371], [8.287, 0.637, 9.06], [1.274, 0.208, 1.327], [9.787, 1.299, 5.873], [1.148, 10.218, 6.002], [6.94, 1.225, 1.423], [4.301, 0.357, 5.69], [9.577, 9.991, 1.6], [5.152, 7.27, 2.168], [7.02, 6.481, 7.226], [0.988, 2.937, 5.251], [3.034, 5.239, 5.009], [10.41, 1.592, 3.053], [10.737, 10.737, 9.026], [6.11, 9.645, 7.903], [4.15, 8.366, 6.479], [1.837, 7.771, 5.076], [7.178, 0.545, 5.854], [5.177, 1.469, 3.368], [4.432, 2.903, 0.943], [4.291, 5.902, 7.682], [0.287, 5.27, 5.945], [1.605, 6.613, 7.803], [0.222, 3.185, 8.576], [2.54, 0.977, 3.873], [6.694, 9.747, 0.07], [5.955, 2.657, 7.184], [1.448, 6.097, 2.893], [1.83, 3.508, 2.467], [9.834, 2.389, 0.602], [6.29, 8.252, 4.548], [5.723, 4.349, 9.528], [2.89, 9.849, 9.226], [1.131, 8.383, 1.461], [6.214, 9.753, 2.636], [7.488, 2.957, 3.648], [8.303, 3.748, 9.518], [8.999, 9.879, 7.109], [8.593, 3.798, 5.78], [1.82, 2.056, 10.414], [9.053, 9.858, 4.622], [2.782, 5.713, 0.29], [7.108, 4.26, 1.135], [4.981, 7.801, 9.78], [4.936, 1.057, 9.028], [3.024, 3.702, 8.829], [9.916, 5.83, 8.353], [7.452, 6.196, 10.183]], "Si": [[0.402, 9.737, 1.937], [5.295, 8.466, 3.203], [1.785, 2.662, 8.866], [8.474, 4.159, 4.214], [3.988, 1.387, 4.422], [6.015, 10.636, 1.261], [0.116, 6.332, 7.18], [4.386, 4.347, 4.696], [9.288, 10.144, 8.674], [8.723, 0.075, 5.867], [7.143, 4.59, 10.297]], "Sn": [[10.748, 8.602, 5.027], [0.807, 2.177, 1.464], [1.11, 4.591, 4.119], [0.694, 1.027, 4.671], [5.97, 2.946, 2.193], [3.01, 6.749, 6.414], [4.89, 9.796, 9.519], [9.145, 6.164, 2.33]], "Zn": [[8.473, 8.897, 0.374], [2.388, 7.751, 3.059], [8.099, 8.804, 3.305], [6.678, 0.994, 8.079], [3.357, 4.423, 1.539], [2.603, 0.169, 10.752], [5.544, 7.548, 7.918], [1.21, 6.5, 0.909], [5.929, 4.655, 7.534], [8.34, 7.016, 8.533], [1.545, 10.475, 7.965], [10.359, 3.368, 6.613], [8.859, 1.183, 1.862], [2.979, 9.586, 5.341], [3.436, 5.629, 9.349], [6.099, 7.205, 0.508], [6.946, 2.502, 5.57], [6.826, 6.491, 5.307], [4.119, 1.799, 7.256], [9.957, 4.714, 9.896], [5.76, 9.721, 5.993], [9.466, 2.068, 9.521], [4.586, 2.779, 9.851]]}}, "run_times": ["r²SCAN response to a field in our DFT code, 4 runs (100 to 103 atoms): 28 to 36 s each on one H100."]}